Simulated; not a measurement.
{"formula": "Ni5Zn2GeB2", "space_group": "P4/mbm", "property": "optical response and colour of a metal", "method": {"name": "r²SCAN", "program": "dft", "known_error": "In our tests on 21 metals, its reflectance near 633 nm missed the measured one by 4 percentage points in the median, but by 19 to 28 in copper, TiN and AuAl₂, and in an earlier test by 38 in VN."}, "notes": ["The spectrum is that of independent particles, without local fields or spin–orbit coupling. The free electrons' damping isn't calculated, but taken as 0.1 eV. The transitions between bands are smeared by 0.1 eV, and their lifetimes, which would smooth peaks and dips, are left out.", "A reflectance is a flat surface's at normal incidence, and the colour is that of its mirror reflection in daylight. They and ε are means over polarisations. The film is free-standing and has that mean ε, and the sunlight is AM1.5G. The sphere is far smaller than the wavelength, and a value for a range is a mean over photon energy.", "The lowest plasmon is taken as the first energy at which ε₁ rises through zero with an ε₂ under 2, or under 5 if that zero is sharp. The strongest peak of energy loss can lie far higher. Over 8 eV ε₁ often grazes zero, so the plasmon can be many eV wide, and another zero could have counted. Its energy hasn't been tested against measurement."], "structure": {"cell": {"a": 8.598, "c": 2.828}, "sites": [["Ni", "2c", 0, 0.5, 0.5], ["Ni", "8j", 0.0697, 0.219, 0.5], ["Zn", "4g", 0.1759, 0.6759, 0], ["Ge", "2a", 0, 0, 0], ["B", "4g", 0.377, 0.877, 0]], "relaxed_in": "r²SCAN", "starting_structure": "a calculated one from the Alexandria database"}, "values": {"unscreened_plasma_energy_of_free_electrons_eV": 3.91, "least_unscreened_plasma_energy_over_polarisations_eV": 3.19, "polarisation_of_plasmon_and_onset": "along c", "lowest_plasmon_eV": 15.6, "interband_onset_eV": null, "reflectance_percent": {"450 nm": 44, "550 nm": 52, "633 nm": 55, "650 nm": 56}, "permittivity_at_633_nm": {"ε1": -4.2, "ε2": 15}, "interband_ε2": {"0.5 eV": 85, "0.75 eV": 48, "1 eV": 43, "1.25 eV": 27, "1.5 eV": 19, "2 eV": 14, "3 eV": 9.0, "5 eV": 10}, "plasmonic_quality_−ε1/ε2_at_633_nm": 0.29, "colour_CIELAB": {"L*": 77, "a*": 1, "b*": 8, "C*": 8}, "sunlight_absorbed_by_an_opaque_piece_percent": 40, "daylight_through_a_10_nm_film_percent": 32, "width_of_hyperbolic_range_eV": 0.0, "absorption_of_a_small_sphere_in_water_um2_per_um3": {"400 to 700 nm": 21, "700 to 1350 nm": 5.8}, "mean_interband_ε2_from_800_to_2500_nm": 41}, "ground_state": {"method": "r²SCAN", "program": "dft", "energy_above_hull_meV_per_atom": 64, "magnetic_order": "none"}, "notes_on_the_results": {"notes": ["The free electrons' plasma energy is 3.91 eV (3.2 across c and 5.1 along c). The plasmon is given for light polarised along c, where the crystal conducts best. That polarisation's ε₁ first rises through zero at 3.05 eV, but with an ε₂ of 8.5 that is too damped to count as a plasmon. The lowest zero that is sharp, or has little loss, is the plasmon at 15.60 eV.", "Up to 8 eV, the mean ε₂ of the transitions between bands has a local peak of 10 at 4.7 eV. For light polarised along c, the ε₂ of the transitions between bands is already over 1 at 0.3 eV, the lowest energy that is looked at, so no onset is given. A clear window, in which it stays under 1 just above the plasmon, is looked for only where the plasmon lies under 5 eV.", "At 633 nm, by axis, ε is −0.96 + 15i across c and −11 + 15i along c. Depending on the polarisation, it reflects 50% across c and 66% along c, a contrast of 16 points.", "The absorption of a small sphere of it in water has no strong, clear peak between 0.5 and 5 eV. The sphere's plasmon needs ε₁ near −3.5 and a small ε₂.", "From 2.50 eV to 3.05 eV, ε₁ is negative for one polarisation and positive for another, and that is the widest of several such stretches. But to count as hyperbolic it has to be larger in size than ε₂ in both, and no such range is 0.05 eV wide. Within that stretch it comes nearest at 2.97 eV, where ε is 0.74 + 9.4i across c and −0.68 + 8.6i along c."]}, "run_times": {"this_property": ["r²SCAN single point with independent-particle optics (20 atoms, 288 k-points, 144-point k-mesh for the optics, 257 bands, k·p interpolation between the k-points): 8.8 min on 4 vCPUs (Intel Xeon)."]}}